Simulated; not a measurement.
{"material": "amorphous Nb₁O₁.₈₂N₀.₄₅ on GaN", "family": "amorphous insulators on GaN and silicon carbide", "design": {"channel": "GaN", "host": "Nb", "guest": null, "share": 0.2, "nitrogen": 0.2}, "what": "one cell of amorphous Nb₁O₁.₈₂N₀.₄₅", "formula": "Nb31N15O55", "method": "Quenched from the melt with the learned potential PET-MAD, which also gave the vibrations, and relaxed with its cell in r²SCAN (our DFT code). The gap with vibrations is from one snapshot, so its difference from the gap at rest is noisy. A gap is at Γ. It passes over one filled level for every 20 anions, and up to as many empty ones that are spread over fewer than ten atoms. Our DFT code is version 0.2.0, and VASP is version 6.6.1, in our patched build r10. PET-MAD gives forces in two ways, as the gradient of its energy and by a quicker direct prediction, which needn't agree with it. This cell was quenched with the gradient, and the glasses in the method's own check against measurements with the direct forces. The optical permittivity is from r²SCAN in VASP.", "check_against_measurements": {"summary": "Barriers for holes were compared with 18 photoemission values from three groups, mostly of simple oxides on GaN. A change of insulator within one group's values was 0.63 eV off, against 1.03 eV for predicting no change, but among the metal oxides alone it was hardly better than predicting no change. Barriers for electrons failed the same check (1.6 eV off, no better than no change), and oxynitrides, the interface's own dipole and the other properties are unchecked.", "properties": {"barrier for holes": {"bar": "missed, with an error in a change of 0.63 eV, where 0.5 was allowed and predicting no change gives 1.03", "least_change_taken_as_resolved": "0.65 eV"}}, "failed": {"barrier for electrons": "an error in a change of 1.63 eV, against a bar of 0.50 and 1.60 for predicting no change"}}, "known_limit": "Against 12 measured cases on GaN and SiC, ten of this method's conduction edges were within about 0.8 eV, as often high as low. MgO's was about 3 eV too low, and that of an oxide of Al and Ti 1.5 eV too high. So a change in the barrier for electrons between insulators was no better than predicting none.", "caveats": ["By our own rule, a cell is partly crystallised if its cations' strongest Bragg peak is over half a perfect crystal's. Glassy ones have 0.15 to 0.4 of it, and some lie between.", "The hybrid's gaps of these glasses can miss those of real films by about 2 eV either way. Silica's is 9.9 eV against a measured 8.9 (Afanas'ev and Stesmans, 2000), and MgO's barriers on GaN are 2.3 eV for holes and 0.1 for electrons, against a measured 1.2 and 2.8 (Supardan and colleagues, 2019)."], "quench_ps": 13.8, "partly_crystallised": false, "density_g_cm3": 4.021, "optical_permittivity_zz": 5.045, "gap_ev": {"r2scan": 2.482, "hse06": 3.289, "dielectric_dependent_pbe0": 3.637, "dielectric_dependent_pbe0_with_vibrations": 3.569}, "cations": {"Nb": {"anions_around": 5.355, "median_bond_angstrom": 1.975}}, "largest_force_left_ev_angstrom": 0.038, "structure_from_learned_potential": {"lattice_angstrom": [[11.833, 0.0, 0.0], [0.0, 11.833, 0.0], [0.0, 0.0, 11.833]], "sites_fractional": [["Nb", 0.4359, 0.0837, 0.7968], ["Nb", 0.7752, 0.4127, 0.5877], ["O", 0.5583, 0.9711, 0.7865], ["O", 0.1893, 0.8826, 0.3552], ["Nb", 0.9414, 0.4997, 0.9575], ["O", 0.9881, 0.4004, 0.824], ["O", 0.4791, 0.7101, 0.9963], ["Nb", 0.1987, 0.0665, 0.7109], ["O", 0.8066, 0.4114, 0.0049], ["O", 0.951, 0.611, 0.0819], ["Nb", 0.3877, 0.539, 0.3505], ["N", 0.3956, 0.2259, 0.1757], ["O", 0.0204, 0.7888, 0.9346], ["O", 0.558, 0.0249, 0.4418], ["Nb", 0.5024, 0.5594, 0.0574], ["Nb", 0.1213, 0.7016, 0.0184], ["O", 0.2974, 0.1742, 0.7825], ["O", 0.3985, 0.8288, 0.8425], ["O", 0.811, 0.6242, 0.269], ["N", 0.7978, 0.004, 0.347], ["Nb", 0.4851, 0.9569, 0.2975], ["O", 0.1103, 0.4266, 0.5641], ["O", 0.3978, 0.5276, 0.9192], ["O", 0.6327, 0.5415, 0.1505], ["N", 0.2039, 0.8737, 0.0811], ["O", 0.7032, 0.4661, 0.7145], ["O", 0.5623, 0.0468, 0.2007], ["N", 0.5281, 0.3881, 0.0356], ["Nb", 0.7053, 0.6056, 0.8074], ["O", 0.6379, 0.5751, 0.9397], ["Nb", 0.2445, 0.4777, 0.8839], ["Nb", 0.3726, 0.8561, 0.0146], ["N", 0.1221, 0.696, 0.1824], ["Nb", 0.6829, 0.3675, 0.0942], ["Nb", 0.0441, 0.3439, 0.6883], ["O", 0.6251, 0.84, 0.5927], ["O", 0.8813, 0.5561, 0.5881], ["O", 0.7063, 0.0986, 0.9086], ["N", 0.8203, 0.7886, 0.4804], ["Nb", 0.9596, 0.6949, 0.2336], ["Nb", 0.9026, 0.7779, 0.8103], ["O", 0.3397, 0.3948, 0.3318], ["O", 0.543, 0.561, 0.3595], ["O", 0.0209, 0.3667, 0.0616], ["Nb", 0.4122, 0.2709, 0.0296], ["O", 0.9162, 0.1718, 0.1755], ["N", 0.7162, 0.0338, 0.5929], ["N", 0.4864, 0.1495, 0.9451], ["O", 0.7275, 0.3814, 0.2514], ["O", 0.7724, 0.9972, 0.0837], ["Nb", 0.1807, 0.0505, 0.3954], ["O", 0.0928, 0.1984, 0.6977], ["Nb", 0.6041, 0.1426, 0.5448], ["Nb", 0.4165, 0.6773, 0.8307], ["O", 0.9246, 0.844, 0.213], ["N", 0.9718, 0.774, 0.6751], ["Nb", 0.0104, 0.2159, 0.0592], ["O", 0.3006, 0.6739, 0.3393], ["N", 0.7351, 0.7611, 0.7737], ["Nb", 0.3671, 0.2204, 0.3354], ["O", 0.2071, 0.2078, 0.3849], ["O", 0.5279, 0.9317, 0.0148], ["O", 0.1632, 0.0335, 0.5525], ["O", 0.2741, 0.712, 0.9683], ["O", 0.9327, 0.1827, 0.9238], ["O", 0.3392, 0.5362, 0.5123], ["O", 0.4028, 0.5595, 0.1766], ["Nb", 0.9385, 0.6931, 0.5372], ["Nb", 0.2154, 0.5421, 0.6088], ["Nb", 0.2471, 0.793, 0.2471], ["O", 0.0414, 0.0399, 0.3133], ["O", 0.2775, 0.3479, 0.9697], ["N", 0.8693, 0.603, 0.859], ["O", 0.6898, 0.2824, 0.5479], ["O", 0.9936, 0.0041, 0.036], ["N", 0.1163, 0.5487, 0.9458], ["N", 0.3949, 0.8539, 0.1916], ["O", 0.9052, 0.3234, 0.6125], ["O", 0.2024, 0.4151, 0.7447], ["O", 0.3207, 0.9981, 0.9475], ["Nb", 0.8513, 0.0391, 0.939], ["Nb", 0.6855, 0.9175, 0.7135], ["Nb", 0.7082, 0.899, 0.453], ["O", 0.3356, 0.9863, 0.7041], ["N", 0.3465, 0.048, 0.3455], ["O", 0.5966, 0.8428, 0.3457], ["O", 0.4892, 0.2295, 0.4313], ["O", 0.2861, 0.6083, 0.7519], ["N", 0.8482, 0.9422, 0.8157], ["O", 0.7305, 0.4878, 0.4553], ["Nb", 0.8961, 0.0101, 0.2342], ["Nb", 0.1533, 0.9971, 0.9941], ["O", 0.0039, 0.672, 0.3815], ["Nb", 0.6122, 0.0602, 0.038], ["O", 0.1261, 0.6541, 0.5673], ["Nb", 0.6963, 0.5268, 0.307], ["O", 0.1608, 0.1465, 0.0568], ["O", 0.6694, 0.2157, 0.0966], ["O", 0.5383, 0.6441, 0.7463], ["O", 0.5108, 0.1589, 0.6746], ["O", 0.1248, 0.9924, 0.8297]]}, "structure_after_r2scan": {"lattice_angstrom": [[11.704, -0.126, 0.044], [-0.126, 11.943, 0.143], [0.044, 0.143, 11.733]], "sites_fractional": [["Nb", 0.4259, 0.0282, 0.8041], ["Nb", 0.7642, 0.4101, 0.6046], ["O", 0.5841, 0.9815, 0.799], ["O", 0.1871, 0.8797, 0.3695], ["Nb", 0.9495, 0.502, 0.9599], ["O", 0.9984, 0.4106, 0.8272], ["O", 0.4746, 0.7164, 0.9928], ["Nb", 0.1923, 0.0707, 0.7108], ["O", 0.8087, 0.4107, 0.0007], ["O", 0.9566, 0.6108, 0.0822], ["Nb", 0.3909, 0.5347, 0.3458], ["N", 0.4004, 0.233, 0.1656], ["O", 0.0245, 0.7975, 0.9422], ["O", 0.5515, 0.0173, 0.4438], ["Nb", 0.508, 0.5602, 0.0478], ["Nb", 0.1229, 0.7057, 0.0234], ["O", 0.3016, 0.1521, 0.7883], ["O", 0.4167, 0.8498, 0.8246], ["O", 0.8056, 0.6152, 0.2637], ["N", 0.791, 0.9992, 0.3419], ["Nb", 0.4866, 0.9576, 0.3021], ["O", 0.1001, 0.4363, 0.5632], ["O", 0.3917, 0.541, 0.9188], ["O", 0.6275, 0.5185, 0.155], ["N", 0.2001, 0.8718, 0.0945], ["O", 0.6937, 0.4734, 0.7284], ["O", 0.5618, 0.0425, 0.1968], ["N", 0.5311, 0.3954, 0.0102], ["Nb", 0.7135, 0.6135, 0.8142], ["O", 0.6508, 0.6017, 0.958], ["Nb", 0.2461, 0.4782, 0.88], ["Nb", 0.3768, 0.8522, 0.0309], ["N", 0.12, 0.6932, 0.189], ["Nb", 0.6818, 0.3678, 0.0897], ["Nb", 0.044, 0.3498, 0.6886], ["O", 0.6207, 0.8438, 0.5991], ["O", 0.8694, 0.5639, 0.6022], ["O", 0.718, 0.1183, 0.9103], ["N", 0.8188, 0.7917, 0.4876], ["Nb", 0.9541, 0.6927, 0.2374], ["Nb", 0.9102, 0.784, 0.8118], ["O", 0.3433, 0.3922, 0.3304], ["O", 0.549, 0.5466, 0.3652], ["O", 0.0274, 0.366, 0.0614], ["Nb", 0.4191, 0.2698, 0.014], ["O", 0.9135, 0.1707, 0.169], ["N", 0.7176, 0.0378, 0.5868], ["N", 0.4836, 0.1399, 0.9386], ["O", 0.7353, 0.3694, 0.2473], ["O", 0.7721, 0.9983, 0.0799], ["Nb", 0.1748, 0.0498, 0.3886], ["O", 0.0989, 0.208, 0.695], ["Nb", 0.5898, 0.1411, 0.5463], ["Nb", 0.4116, 0.6954, 0.8272], ["O", 0.9187, 0.8393, 0.2138], ["N", 0.9848, 0.7792, 0.6781], ["Nb", 0.0203, 0.2157, 0.0607], ["O", 0.3003, 0.6676, 0.3369], ["N", 0.746, 0.7615, 0.7653], ["Nb", 0.3673, 0.217, 0.3245], ["O", 0.2045, 0.206, 0.3645], ["O", 0.5245, 0.932, 0.0156], ["O", 0.1567, 0.0469, 0.5461], ["O", 0.2729, 0.7326, 0.9554], ["O", 0.95, 0.1856, 0.9206], ["O", 0.3405, 0.5349, 0.5095], ["O", 0.4115, 0.5614, 0.174], ["Nb", 0.935, 0.6956, 0.5447], ["Nb", 0.2166, 0.5494, 0.6056], ["Nb", 0.2402, 0.7915, 0.2588], ["O", 0.0396, 0.0339, 0.3019], ["O", 0.2817, 0.345, 0.9597], ["N", 0.8779, 0.6098, 0.8619], ["O", 0.6693, 0.2853, 0.5769], ["O", 0.9903, 0.0034, 0.0403], ["N", 0.1259, 0.5548, 0.9497], ["N", 0.3926, 0.8503, 0.1981], ["O", 0.8941, 0.3252, 0.6316], ["O", 0.2074, 0.421, 0.7364], ["O", 0.3182, 0.9858, 0.9455], ["Nb", 0.8551, 0.0468, 0.9372], ["Nb", 0.6997, 0.9265, 0.7092], ["Nb", 0.7017, 0.895, 0.4549], ["O", 0.3187, 0.9745, 0.6916], ["N", 0.3443, 0.0488, 0.3371], ["O", 0.5919, 0.8378, 0.3478], ["O", 0.4912, 0.2226, 0.4259], ["O", 0.2858, 0.6169, 0.747], ["N", 0.8499, 0.946, 0.8173], ["O", 0.7457, 0.4676, 0.4552], ["Nb", 0.8886, 0.0056, 0.2261], ["Nb", 0.1489, 0.9904, 0.9982], ["O", 0.994, 0.6689, 0.3868], ["Nb", 0.6074, 0.0689, 0.0297], ["O", 0.1274, 0.6588, 0.5612], ["Nb", 0.6995, 0.5082, 0.3094], ["O", 0.1674, 0.1379, 0.0565], ["O", 0.6483, 0.2177, 0.0959], ["O", 0.5395, 0.6491, 0.7614], ["O", 0.4935, 0.1245, 0.6669], ["O", 0.1161, 0.996, 0.8329]]}, "run_times": ["r²SCAN and HSE06 on the channel's crystal in our DFT code (4 atoms): 11 s on 16 vCPUs (Intel Xeon).", "melt and quench of the insulator on the channel with PET-MAD, 10 runs (284 atoms): 994 to 1,661 s each on 16 vCPUs (AMD EPYC, Intel Xeon).", "r²SCAN relaxation of the stack in our DFT code, 10 runs (374 atoms): 409 to 1,223 s each on 16 vCPUs (AMD EPYC, Intel Xeon).", "melt, quench and vibrations of the glass with PET-MAD, on its energy's gradient, 6 runs (101 atoms): 2,544 to 3,145 s each on 4 vCPUs (AMD EPYC).", "r²SCAN relaxation of the glass in our DFT code, 6 runs (101 atoms): 248 to 1,677 s each on 16 vCPUs (AMD EPYC, Intel Xeon).", "levels of the glass in our DFT code, once with HSE06 and twice with dielectric-dependent PBE0, 6 runs (101 atoms): 246 to 485 s each on 16 vCPUs (AMD EPYC, Intel Xeon)."]}